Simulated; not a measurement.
{"formula": "RhF3", "space_group": "R-3c", "property": "surface energy and band edges", "of": {"face": "(0 1 -1 2)", "termination": "half a plane of F, with F at 1.20 Å and Rh at 1.80 Å beneath it as cut"}, "method": {"name": "r²SCAN on a slab, with HSE06 for the band edges that are marked so", "program": "dft", "known_error": "In our tests on ten faces, ionisation energies were on average 0.4 eV off in HSE06 and 0.8 in r²SCAN, and up to 1.1 and 1.7 too low (MgO), and seven faces' affinities 0.3 and 0.4 eV off on average, and up to 0.9 and 1.2; the surface energy is untested."}, "notes": ["The band edges are the crystal's own, and leave out the face's states in the gap.", "The cut leaves half of one plane on each side, and a face that ends in a whole plane can have very different values.", "The cut breaks 7.7 Rh–F (1.98 Å) bonds per nm², for the two new faces together.", "The slab is bare and stoichiometric. A learned potential (PET-OMat) chose its cut and starting positions, from which r²SCAN relaxed it, with its middle held. A reconstruction may have been missed.", "The remaining notes are on the crystal's structure and ground state.", "In our tests on compounds of Rh, Ir, Pd, Pt or Au with oxygen or a halogen, the gap in r²SCAN was typically 30 to 50% narrower than HSE06's, which may itself be too wide."], "structure": {"cell": {"a": 4.884, "c": 13.603}, "sites": [["Rh", "6b", 0, 0, 0], ["F", "18e", 0.3344, 0, 0.25]], "relaxed_in": "r²SCAN", "starting_structure": "a measured one from the Crystallography Open Database", "slab": {"atoms": 40, "thickness_A": 18.0, "surface_cell": {"a": 4.88, "b": 5.34, "gamma": 90.0}}}, "values": {"surface_energy_J_per_m2": 1.05, "ionisation_energy_eV": 8.21, "electron_affinity_eV": 6.84, "ionisation_energy_hse06_eV": 9.63, "electron_affinity_hse06_eV": 6.49, "gap_at_face_eV": 0.39, "filled_surface_states_above_valence_top_eV": 0.34, "empty_surface_states_below_conduction_bottom_eV": 0.64, "tensile_surface_stress_averaged_over_directions_N_per_m": 0.5, "outer_atoms_move_out_from_slab_middle_A": {"F": -0.1}}, "ground_state": {"method": "r²SCAN", "program": "dft", "energy_above_hull_meV_per_atom": 0, "magnetic_order": "none"}, "run_times": {"this_property": ["The learned potential PET-OMat, first guess at the structure, which DFT may not use (8 atoms): 13 s on 4 vCPUs (AMD EPYC).", "The learned potential PET-OMat, screening and relaxations of candidate slabs, 3 runs (at most 128 atoms): from 61 s (1 face) to 9.9 min (13 faces) on 16 vCPUs, summing to 12 min.", "r²SCAN relaxation in a fixed cell, 6 runs (cell with vacuum): from 10 s (24 atoms, 12 k-points, 5 steps) to 71 s (80 atoms, 15 k-points, 4 steps) on 16 vCPUs (AMD EPYC), summing to 3.6 min.", "r²SCAN single point, 9 runs: from 10 s (16 atoms, 216 k-points) to 89 s (80 atoms, 24 k-points, cell with vacuum) on 16 vCPUs (AMD EPYC), summing to 4.9 min.", "r²SCAN single point, 3 runs: from 12 s (8 atoms, 432 k-points) to 16 s (8 atoms, 360 k-points) on 4 vCPUs (AMD EPYC), summing to 41 s.", "r²SCAN single point with band energies, 3 runs (cell with vacuum): from 48 s (40 atoms, 36 k-points, bands at 38 k-points) to 2.2 min (80 atoms, 24 k-points, bands at 29 k-points) on 16 vCPUs (AMD EPYC), summing to 4.7 min.", "r²SCAN single point with band energies, 2 runs (8 atoms, bands at 1 k-point): 5 s (108 k-points) and 6 s (196 k-points) on 4 vCPUs (AMD EPYC).", "HSE06 single point with band energies (8 atoms, 196 k-points, bands at 3 k-points): 21 s on 16 vCPUs (AMD EPYC).", "HSE06 single point, 3 runs (cell with vacuum): from 46 s (24 atoms, 12 k-points) to 4.0 min (64 atoms, 8 k-points) on 16 vCPUs (AMD EPYC), summing to 6.3 min.", "Together these used 8.6 vCPU-hours.", "These runs were for 3 cuts of its faces together."]}}